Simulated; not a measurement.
{"formula": "Cu2SeCl2", "space_group": "C2/c", "property": "plasma frequency and Fermi velocity", "method": {"name": "r²SCAN", "program": "The DFT code and BoltzTraP2 26.3.1", "known_error": "In our tests on 28 metals, its plasma frequencies missed the measured ones by 13% in the median and were mostly too high, most of all in the magnets Fe and FeSn, at 1.7 and 2.6 times the measured."}, "notes": ["BoltzTraP2 interpolated the bands from 319 irreducible k-points. The sums over the Fermi surface are at 300 K, without spin–orbit coupling. The plasma frequency is Drude's, unscreened. All electrons are taken to have one mean free path λ, which isn't calculated. Correlations that make electrons heavier are left out.", "The remaining notes are on the crystal's structure and ground state.", "r²SCAN binds monovalent Cu in halides too weakly against divalent Cu and the metal, by 0.3 to 0.5 eV for each Cu atom in our tests against measurement. So it makes the real CuCl, CuBr and CuI unstable, and halides with less Cu too stable."], "structure": {"cell": {"a": 12.042, "b": 5.744, "c": 6.151, "beta": 114.34}, "sites": [["Cu", "8f", 0.1111, 0.2372, 0.0427], ["Se", "4e", 0, 0.0522, 0.25], ["Cl", "8f", 0.1691, 0.4267, 0.7692]], "relaxed_in": "r²SCAN", "starting_structure": "a calculated one from the Alexandria database"}, "values": {"plasma_frequency_eV": 2.21, "rms_fermi_velocity_1e5_m_per_s": 2.66, "resistivity_times_mean_free_path_1e-16_ohm_m2": 28.4, "lowest_plasma_frequency_eV": 1.3, "highest_plasma_frequency_eV": 2.6, "resistivity_times_mean_free_path_along_best_axis_1e-16_ohm_m2": 21.4, "resistivity_times_mean_free_path_along_worst_axis_1e-16_ohm_m2": 64.1}, "ground_state": {"method": "r²SCAN", "program": "dft", "energy_above_hull_meV_per_atom": 34, "magnetic_order": "none"}, "notes_on_the_results": {"notes": ["The plasma frequency is 2.60 eV along b, 2.50 at 6° from c and 1.30 at 6° from the normal to the bc plane, with a root mean square of 2.21. On their own k-mesh, these sums have 0.51 states per eV and atom at the Fermi level.", "The resistivity times λ is 21.4 × 10⁻¹⁶ Ω m² along b, 23.2 at 7° from c and 64.1 at 7° from the normal to the bc plane, with a harmonic mean of 28.4."]}, "run_times": {"this_property": ["r²SCAN single point with band energies, 3 runs (10 atoms, 245 k-points): from 12 s (bands at 121 k-points) to 37 s (bands at 319 k-points) on 16 vCPUs (Intel Xeon), summing to 70 s.", "BoltzTraP2, band interpolation and Boltzmann transport, 2 runs (10 atoms, 3 bands): 4 s (121 irreducible k-points) and 4 s (319 irreducible k-points) on 4 vCPUs (AMD EPYC).", "Together these used 19 vCPU-minutes."]}}